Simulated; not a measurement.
{"formula": "Ba2CeYO6", "space_group": "P2_1/c", "property": "plasma frequency and Fermi velocity", "method": {"name": "r²SCAN", "program": "The DFT code and BoltzTraP2 26.3.1", "known_error": "In our tests on 28 metals, its plasma frequencies missed the measured ones by 13% in the median and were mostly too high, most of all in the magnets Fe and FeSn, at 1.7 and 2.6 times the measured."}, "notes": ["BoltzTraP2 interpolated the bands from 3476 irreducible k-points. The sums over the Fermi surface are at 300 K, without spin–orbit coupling. The plasma frequency is Drude's, unscreened. All electrons are taken to have one mean free path λ, which isn't calculated. Correlations that make electrons heavier are left out.", "These are the figures of the magnetic order that is given, and can change much with that order.", "Where Ce's 4f states lie at the Fermi level, their correlation can make the real velocity and plasma frequency far lower.", "The remaining notes are on the crystal's structure and ground state.", "r²SCAN leaves the 4f electron of trivalent Ce at the Fermi level, which can make an insulator a metal. A partly filled 4f shell has several states in r²SCAN, and a calculation can end in one that is up to 0.1 eV per atom above the lowest.", "Without a U, r²SCAN can turn an insulating oxide or halide with moments into a metal.", "r²SCAN can give a metal moments that are too large, or that the real one lacks, and can choose the wrong order."], "caution": "The crystal's structure or ground state is in some doubt; see the notes after the results.", "values": {"plasma_frequency_eV": 1.8, "rms_fermi_velocity_1e5_m_per_s": 1.99, "resistivity_times_mean_free_path_1e-16_ohm_m2": 32.5, "lowest_plasma_frequency_eV": 1.77, "highest_plasma_frequency_eV": 1.83, "resistivity_times_mean_free_path_along_best_axis_1e-16_ohm_m2": 31.7, "resistivity_times_mean_free_path_along_worst_axis_1e-16_ohm_m2": 33.3, "spin_polarisation_of_current_percent": -100}, "structure": {"cell": {"a": 6.217, "b": 6.186, "c": 10.733, "beta": 125.43}, "sites": [["Ba", "4e", 0.2434, 0.0183, 0.7505], ["Ce", "2a", 0, 0, 0], ["Y", "2d", 0.5, 0, 0.5], ["O", "4e", 0.1859, 0.2297, 0.4589], ["O", "4e", 0.2299, 0.7262, 0.4594], ["O", "4e", 0.3227, 0.014, 0.2484]], "relaxed_in": "r²SCAN", "starting_structure": "a calculated one from the Alexandria database"}, "ground_state": {"method": "r²SCAN", "program": "dft", "energy_above_hull_meV_per_atom": 83, "magnetic_order": "ferromagnetic", "kind_of_order_is_decided_in_this_method": false}, "notes_on_the_results": {"notes": ["The plasma frequency is 1.83 eV at 2° from a, 1.81 along b and 1.77 at 2° from the normal to the ab plane, with a root mean square of 1.80.", "The resistivity times λ is 31.7 × 10⁻¹⁶ Ω m² at 3° from a, 32.5 along b and 33.3 at 3° from the normal to the ab plane, with a harmonic mean of 32.5.", "The mean plasma frequency is 0.01 eV for the majority spin and 1.80 eV for the minority spin, which add in squares. In these sums the two spins have 0.00 and 0.53 states per eV and atom. With one relaxation time, the current's spin polarisation is 100%, in favour of the minority spin.", "The remaining notes are on the crystal's structure and ground state.", "The magnetic order is undecided, since the lowest states are too close to rank with confidence."]}, "run_times": {"this_property": ["r²SCAN single point with band energies, 17 runs (20 atoms, 280 k-points, spin-polarised): from 61 s (bands at 185 k-points) to 5.7 min (bands at 496 k-points) on 16 vCPUs, summing to 41 min.", "BoltzTraP2, band interpolation and Boltzmann transport, 4 runs (20 atoms, 18 bands): from 2 s (67 irreducible k-points) to 9 s (1,314 irreducible k-points) on 4 vCPUs (AMD EPYC), summing to 20 s.", "BoltzTraP2, band interpolation and Boltzmann transport (20 atoms, 18 bands, 3,476 irreducible k-points): 38 s on 32 vCPUs (AMD EPYC).", "Together these used 11 vCPU-hours."]}}